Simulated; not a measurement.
{"formula": "AuPuI6", "space_group": "P-1", "property": "relaxed structure and formation energy", "method": {"name": "r²SCAN+rVV10", "program": "dft", "known_error": "On compounds of Pa to Cm in our tests, with or without rVV10, it missed over 50 measured formation enthalpies by 0.07 to 0.08 eV per atom and 147 volumes by 2.2% on average."}, "notes": ["A learned potential took the relaxation's first steps, and DFT finished it. No distortion of lower symmetry was looked for, except any that an order of spins or orbitals brings, so the crystal may be unstable against one.", "The values with spin–orbit coupling rest on a further run, with no atom moved and the spins started along c. All the others leave it out. With Pa to Cm we haven't tested the coupling's effect on the formation energy against measurement, and it can differ much between functionals and between programs.", "The hull is built from a list of measured and predicted phases of these elements, in the same method. Most of those were relaxed by a learned potential and then loosely by DFT, which in a few left the potential's cell as it was.", "In our tests the cohesive energies of 22 transition metals missed by 0.4 eV per atom on average, and a compound carries its elements' errors in proportion.", "In our tests the cohesive energies of Th to Cm missed by up to 1 eV per atom.", "The density takes Pu's mass number as 244.", "A label such as I1 counts that element's sites, in the structure's order.", "The formation energy is relative to fcc Au, distorted δ-Pu (not its usual form, antiferromagnetic in r²SCAN+rVV10, unlike the real metal) and solid I₂.", "Our list of phases has no other structure of this formula, so none was compared.", "A partly filled 5f shell has several states in r²SCAN, and a calculation can end in one that is up to 0.1 eV per atom above the lowest, with another gap and another ranking of the magnetic orders.", "The moments on plutonium are the spins alone, without the orbital moment, which opposes the spin and is usually as large or larger. The real moments on plutonium, and their order, may be quite different, or they may vanish. With five 5f electrons plutonium's real moment is about 1 μB at most, and with six it is zero, so a larger spin here doesn't mean a larger real moment.", "Plutonium has no stable isotope, so this crystal is radioactive.", "Its gap is called direct or indirect in the zone of the magnetic cell, which is twice as large as the crystal's primitive cell and folds its bands. r²SCAN puts the filled 5f levels of plutonium too high and the empty ones too low, so the real gap may be much wider than r²SCAN's, as it was by 1.5 to 2 eV in our tests of three dioxides.", "Its band edges weren't searched for again with spin–orbit coupling, so its gap with that may be too wide. Its two gaps alone don't show whether spin–orbit coupling has inverted the bands.", "With spin–orbit coupling a gap in r²SCAN+rVV10 is usually too narrow, unless the bands are inverted, so it needn't be nearer the real one than the gap without.", "r²SCAN+rVV10 can choose the wrong magnetic order, or give one to a crystal that really has none."], "caution": "Some of these results are doubtful; see the notes after them.", "values": {"formation_energy_eV_per_atom": -0.696, "energy_above_hull_meV_per_atom": 35, "cohesive_energy_eV_per_atom": 2.73, "band_gap_eV": 0.58, "gap_is_direct": false, "least_direct_gap_eV": 0.6, "density_g_per_cm3": 6.49, "volume_Å3_per_atom": 38.46, "magnetic_order": "antiferromagnetic", "kind_of_order_is_decided_in_this_method": true, "net_moment_μB_per_formula_unit": 0.0, "formation_energy_with_spin_orbit_eV_per_atom": -0.669, "band_gap_with_spin_orbit_eV": 0.31, "dimensions_of_bonding": 2, "is_polar": false, "nearest_neighbours_Å": {"Au–I": 2.65, "Pu–I": 3.14}, "neighbours": {"Au": "4 I at 2.65 Å [AuI₄ square, angles 87 to 93°]", "Pu": "8 I at 3.14 to 3.40 Å [PuI₈ cube]", "I1": "1 Au at 2.65 Å and 1 Pu at 3.40 Å", "I2": "2 Pu at 3.14 and 3.27 Å (106° apart)", "I3": "1 Au at 2.65 Å and 1 Pu at 3.31 Å"}, "lowest_mixture_of_other_formulas": [{"formula": "AuI3", "space_group": "P2_1/c", "share_of_atoms": 0.5, "formation_energy_eV_per_atom": -0.049, "structure_is_by_analogy": true}, {"formula": "PuI3", "space_group": "Cmcm", "share_of_atoms": 0.5, "formation_energy_eV_per_atom": -1.414, "structure_is_from": "the Materials Project"}], "energy_above_that_mixture_meV_per_atom": 35}, "structure": {"cell": {"a": 5.13, "b": 8.922, "c": 7.27, "alpha": 86.83, "beta": 71.71, "gamma": 76.91}, "sites": [["Au", "1a", 0, 0, 0], ["Pu", "1c", 0, 0.5, 0], ["I", "2i", 0.0165, 0.818, 0.7195], ["I", "2i", 0.3555, 0.5104, 0.2785], ["I", "2i", 0.3113, 0.1707, 0.7581]], "relaxed_in": "r²SCAN+rVV10", "before_relaxation": {"source": "a calculated one from the Alexandria database", "space_group": "P-1", "cell": {"a": 7.148, "b": 7.461, "c": 8.427, "alpha": 64.84, "beta": 75.6, "gamma": 84.11}, "sites": [["Au", "1a", 0, 0, 0], ["Pu", "1c", 0, 0.5, 0], ["I", "2i", 0.1562, 0.908, 0.713], ["I", "2i", 0.2147, 0.5112, 0.2567], ["I", "2i", 0.3237, 0.2435, 0.8878]]}}, "notes_on_the_results": {"notes": ["The crystal's relaxation moved far from the starting structure.", "Through its 4 I, Au shares edges with 2 Pu. Through its 8 I, Pu shares edges with 2 Au and 2 Pu.", "The strongest bonds, judged by their lengths, form layers, and the shortest contact between those is I–I at 3.93 Å."]}, "run_times": {"relaxation_and_ground_state": ["The learned potential PET-OMat, first guess at the structure, which DFT may not use (8 atoms): 8 s on 4 vCPUs (Intel Xeon).", "r²SCAN+rVV10 single point, 18 runs (spin-polarised): from 27 s (8 atoms, 48 k-points, light settings) to 3.6 min (8 atoms, 144 k-points) on 16 vCPUs, summing to 23 min.", "r²SCAN+rVV10 single point (16 atoms, 72 k-points, spin-polarised): 9.7 min on 32 vCPUs (Intel Xeon).", "r²SCAN+rVV10 relaxation, unconverged (8 atoms, 112 k-points, spin-polarised, 30 steps): 51 min on 16 vCPUs (Intel Xeon).", "r²SCAN+rVV10 relaxation, with its SCF unconverged, 4 runs (spin-polarised): from 3.0 min (16 atoms, 36 k-points) to 12 min (16 atoms, 72 k-points) on 16 vCPUs, summing to 27 min.", "r²SCAN+rVV10 relaxation, 4 runs (spin-polarised): from 10 min (8 atoms, 140 k-points, 4 steps) to 28 min (16 atoms, 36 k-points, 7 steps) on 32 vCPUs (Intel Xeon), summing to 78 min.", "r²SCAN+rVV10 single point with band energies, with its SCF unconverged, 3 runs (16 atoms, 72 k-points, spin-polarised): from 4.3 min (bands at 155 k-points) to 19 min (bands at 30 k-points) on 16 vCPUs, summing to 35 min.", "r²SCAN+rVV10 single point with band energies, 3 runs (16 atoms, 72 k-points, spin-polarised): from 8.5 min (bands at 32 k-points) to 10 min (bands at 30 k-points) on 32 vCPUs (Intel Xeon), summing to 29 min.", "r²SCAN+rVV10 single point with band energies (16 atoms, 20 k-points, bands at 13 k-points, spin-polarised): 7.5 min on 16 vCPUs (Intel Xeon).", "r²SCAN+rVV10+SOC single point with band energies (16 atoms, 20 k-points, bands at 13 k-points): 76 min on 16 vCPUs (Intel Xeon).", "Together these used 121 vCPU-hours."]}}